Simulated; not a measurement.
{"formula": "YGe3", "space_group": "Cmcm", "property": "thermal expansion", "method": {"name": "the quasi-harmonic approximation to first order (Grüneisen's relation), by finite displacements in r²SCAN", "program": "The DFT code for the forces and stresses, with our own scripts for the phonons and their sums", "known_error": "In our test of r²SCAN on 24 metals, mostly elements, the mean coefficient near 300 K was typically 10% from the measured one, and nine in ten were within 27%, while along an axis r²SCAN and PBEsol differed by up to 7 × 10⁻⁶/K in seven metals, and by 17 in a layered one."}, "notes": ["The phonons are frozen waves at 9 special wavevectors, in supercells of up to 32 atoms, with the crystal pulled and pushed by up to 0.8%.", "The modes and the stiffness are kept as at 0 K, so above 300 K a real crystal's coefficient usually rises further than these do.", "The listed modes are at the volume of 0 K, and their Grüneisen parameters are for pressure from all sides. A single mode's is less sure than a group's, above all at a low frequency.", "In a metal the axes are much less sure than their mean.", "Left out are defects, melting and other changes of phase, and any anharmonicity beyond the modes' shift with strain.", "A mean coefficient is over the directions, and at one temperature unless a range is named. The bulk moduli are Reuss's bound. Those at 0 and 300 K are the static lattice's at those temperatures' volumes, so they have only the softening that comes from swelling. The modes are grouped by frequency, and their Grüneisen parameters are weighted by heat capacity. Those, the thermal pressures and any compliances are at the volume of 0 K with zero-point motion, and the mean coefficient is the thermal pressure over three times the modulus there.", "Wavevectors q are in the reciprocal axes of the conventional cell. After ≡ comes the shortest equivalent one."], "caution": "Some of these results are doubtful; see the notes after them.", "structure": {"cell": {"a": 4.017, "b": 21.13, "c": 3.896}, "sites": [["Y", "4c", 0, 0.0838, 0.25], ["Ge", "4c", 0, 0.4622, 0.25], ["Ge", "4c", 0, 0.6904, 0.25], ["Ge", "4c", 0, 0.8074, 0.25]], "relaxed_in": "r²SCAN", "starting_structure": "a calculated one from the Materials Project"}, "values": {"mean_linear_expansion_at_300_K_1e-6_per_K": 17.2, "expansion_by_axis_at_300_K_1e-6_per_K": {"a": 30, "b": 4.2, "c": 17.4}, "thermal_pressure_by_axis_at_300_K_MPa_per_K": {"a": 5.1, "b": 2.7, "c": 4.4}, "compliances_at_0_K_per_TPa": {"S11": 8.82, "S22": 7.75, "S33": 7.4, "S12": -1.86, "S13": -2.21, "S23": -1.58}, "mean_linear_expansion_by_temperature_1e-6_per_K": {"100 K": 13.7, "200 K": 16.5, "300 K": 17.2, "400 K": 17.5, "500 K": 17.7, "700 K": null, "1000 K": null, "1300 K": null}, "mean_linear_expansion_from_300_to_1000_K_1e-6_per_K": null, "fully_quasi_harmonic_expansion_at_300_K_1e-6_per_K": null, "electrons_part_of_expansion_1e-6_per_K": 0.1, "mean_gruneisen_parameter_at_300_K": 2.12, "mean_frequency_by_third_of_the_modes_cm-1": {"lowest": 84, "middle": 133, "highest": 205}, "gruneisen_parameter_by_third_of_the_modes": {"lowest": 2.9, "middle": 1.8, "highest": 1.6}, "part_of_mean_expansion_by_third_of_the_modes_1e-6_per_K": {"lowest": 8.1, "middle": 4.9, "highest": 4.2}, "thermal_pressure_at_300_K_MPa_per_K": 4.1, "zero_point_swelling_percent_of_volume": 0.46, "volume_at_300_K_Å3_per_atom": 21.01, "density_at_300_K_g_per_cm3": 6.06, "static_bulk_modulus_GPa": 80, "bulk_modulus_at_0_K_GPa": 79, "bulk_modulus_at_300_K_GPa": 75, "heat_capacity_at_constant_pressure_at_300_K_J_per_K_mol_atoms": 24.9, "specific_heat_at_300_K_J_per_g_K": 0.324, "electrons_part_of_heat_capacity_J_per_K_mol_atoms": 0.2, "calculated_wavevectors": [{"at": "q = (1, 0, 0) ≡ (0, 1, 0)", "percent_of_zone": 6.2, "modes_as_cm-1_and_gruneisen_parameter": [[38, 5.1], [42, 7.8], [43, 2.5], [44, 0.5], [51, 7.4], [64, 1.5], [68, 3.5], [71, 5.8], [79, 1.4], [92, 3.6], [101, 3.1], [109, 2.3], [113, 1.4], [114, 3.5], [141, 2.1], [144, 1.9], [168, 1.9], [181, 2.13], [185, 1.78], [196, 2.03], [208, 0.98], [232, 0.85], [243, 1.5], [248, 1.2]]}, {"at": "q = (1/4, 3/4, 0)", "percent_of_zone": 12.5, "modes_as_cm-1_and_gruneisen_parameter": [[42, 12.0], [60, 1.1], [69, 2.8], [70, 1.0], [79, 1.7], [88, 2.5], [89, 2.1], [100, 2.4], [105, 2.1], [113, 1.4], [118, 1.5], [124, 2.0], [132, 1.9], [133, 2.2], [152, 1.9], [154, 2.0], [167, 2.0], [177, 2.06], [185, 1.87], [190, 1.94], [205, 1.03], [235, 0.95], [240, 1.45], [249, 1.15]]}, {"at": "q = (1/2, 1/2, 0)", "percent_of_zone": 6.2, "modes_as_cm-1_and_gruneisen_parameter": [[74, 0.8], [91, 1.5], [99, 1.7], [104, 1.9], [104, 1.9], [115, 1.8], [118, 1.8], [119, 2.0], [120, 1.9], [122, 1.7], [127, 1.8], [136, 1.9], [154, 1.6], [164, 1.9], [165, 1.6], [167, 1.9], [170, 1.75], [175, 1.77], [178, 2.03], [180, 2.17], [204, 1.09], [235, 1.37], [244, 1.07], [244, 1.08]]}, {"at": "q = (0, 1, 1/4)", "percent_of_zone": 12.5, "modes_as_cm-1_and_gruneisen_parameter": [[48, 11.0], [50, 6.3], [69, 1.1], [70, 1.3], [81, 1.4], [85, 2.4], [91, 1.8], [94, 2.3], [112, 2.0], [116, 1.3], [121, 1.7], [130, 1.8], [130, 2.3], [134, 1.7], [136, 1.8], [157, 1.5], [166, 2.1], [171, 1.94], [176, 1.88], [190, 1.97], [212, 1.65], [235, 0.98], [237, 1.43], [250, 1.19]]}, {"at": "q = (1/4, 3/4, 1/4)", "percent_of_zone": 25.0, "modes_as_cm-1_and_gruneisen_parameter": [[63, 2.7], [69, 3.7], [80, 1.7], [82, 1.4], [85, 1.9], [90, 2.0], [95, 3.0], [110, 1.1], [115, 1.9], [117, 1.9], [120, 1.9], [132, 1.8], [141, 1.6], [142, 1.6], [149, 1.8], [157, 1.9], [170, 1.91], [172, 2.0], [173, 1.93], [182, 2.0], [208, 1.61], [238, 1.48], [238, 0.99], [246, 1.13]]}, {"at": "q = (1/2, 1/2, 1/4)", "percent_of_zone": 12.5, "modes_as_cm-1_and_gruneisen_parameter": [[86, 1.1], [87, 1.1], [90, 1.5], [99, 1.4], [102, 1.4], [102, 2.8], [104, 3.1], [112, 1.5], [117, 1.6], [117, 1.3], [119, 1.6], [124, 2.0], [138, 1.9], [141, 1.5], [159, 1.8], [165, 2.1], [169, 2.2], [175, 1.89], [181, 1.91], [190, 2.11], [202, 1.54], [240, 1.45], [242, 1.08], [242, 1.16]]}, {"at": "q = (1, 0, 1/2) ≡ (0, 1, 1/2)", "percent_of_zone": 6.2, "modes_as_cm-1_and_gruneisen_parameter": [[96, 1.6], [96, 1.6], [102, 1.0], [102, 1.0], [108, 1.9], [108, 1.9], [122, 1.9], [122, 1.9], [122, 1.5], [122, 1.5], [131, 1.6], [131, 1.6], [145, 1.7], [145, 1.7], [170, 1.81], [170, 1.81], [172, 1.92], [172, 1.92], [174, 1.8], [174, 1.8], [225, 1.45], [225, 1.45], [246, 1.06], [246, 1.06]]}, {"at": "q = (1/4, 3/4, 1/2)", "percent_of_zone": 12.5, "modes_as_cm-1_and_gruneisen_parameter": [[86, 1.1], [86, 1.1], [93, 4.1], [93, 4.1], [99, 1.8], [99, 1.8], [104, 1.1], [104, 1.1], [118, 1.4], [118, 1.4], [123, 2.1], [123, 2.1], [133, 1.5], [133, 1.5], [152, 2.0], [152, 2.0], [168, 2.1], [168, 2.1], [182, 2.03], [182, 2.03], [228, 1.6], [228, 1.6], [242, 1.06], [242, 1.06]]}, {"at": "q = (1/2, 1/2, 1/2)", "percent_of_zone": 6.2, "modes_as_cm-1_and_gruneisen_parameter": [[35, 32.0], [35, 32.0], [66, 0.5], [66, 0.5], [98, 0.9], [98, 0.9], [103, 1.3], [103, 1.3], [105, 1.5], [105, 1.5], [114, 3.1], [114, 3.1], [124, 1.3], [124, 1.3], [148, 1.8], [148, 1.8], [164, 2.3], [164, 2.3], [189, 2.07], [189, 2.07], [230, 1.66], [230, 1.66], [239, 1.08], [239, 1.08]]}]}, "ground_state": {"method": "r²SCAN", "program": "dft", "energy_above_hull_meV_per_atom": 43, "magnetic_order": "none"}, "notes_on_the_results": {"notes": ["As a check, a set that samples the zone more coarsely (2 special wavevectors, in supercells of up to 32 atoms) gives a mean coefficient of 16.3 × 10⁻⁶/K and a mean Grüneisen parameter of 2.00, both at 300 K. Along an axis the two sets' coefficients differ by up to 4.2 × 10⁻⁶/K. Both sets were chosen by the learned potential PET-OMAD, which gives 17.6 × 10⁻⁶/K for the mean coefficient at 300 K, on a structure that the potential relaxed and DFT didn't.", "By 700 K its length along an axis has changed by over 1.7%, beyond which this first-order theory isn't trusted. At face value, and if the crystal stays solid, its mean coefficients in 10⁻⁶/K are 17.8 at 700 K, 17.9 at 1000 K, 18.0 at 1300 K and an average of 17.7 from 300 to 1000 K, none of which is counted as a result.", "The full quasi-harmonic approximation, which lets the crystal soften as it swells, runs away by 300 K. So the first-order values are less sure than usual, above all along an axis. Here the full approximation takes each frequency as a straight line in the strain. In our test on seven cubic crystals, a fifth to a third of its rise over the first-order value came from that simplification.", "In the coarser set of wavevectors, the Grüneisen parameters of the groups of modes differ by up to 0.27, and their mean frequencies by up to 2%.", "No mode at these wavevectors has a negative Grüneisen parameter.", "In DFT the crystal has no imaginary mode at the wavevectors that were calculated for these numbers, near the volume that zero-point motion gives it. The electrons are smeared by 0.25 eV, which can hide an instability that comes from states near the Fermi level. The crystal is stable throughout the zone in the learned potential PET-OMAD, on a structure that the potential relaxed and DFT didn't. But in the learned potentials PET-MAD and PET-OMat, which relax the structure in place of DFT, the crystal has imaginary modes of 46i and 28i cm⁻¹ at rest or under a slight strain. None of the distortions that DFT tried, which a separate search in learned potentials chose and which were frozen in with nothing relaxed, lowers its energy by as much as 0.3 meV per atom. If it has a very soft mode after all, so few wavevectors miss what that adds.", "A separate calculation of its harmonic spectrum, by frozen waves, found no imaginary mode at its own wavevectors."]}, "run_times": {"this_property": ["The learned potential PET-OMAD, relaxation, and quasi-harmonic phonons in supercells (8-atom unit cell): 57 s on 4 vCPUs (AMD EPYC).", "The learned potential PET-MAD, relaxation, and quasi-harmonic phonons in supercells (8-atom unit cell): 2.4 min on 4 vCPUs (AMD EPYC).", "The learned potential PET-OMat, relaxation, and quasi-harmonic phonons in supercells (8-atom unit cell): 94 s on 4 vCPUs (AMD EPYC).", "The learned potential PET-MAD, search for soft phonons and shears in small supercells, with nothing relaxed (8-atom unit cell, 13 irreducible q-points): 34 s on 4 vCPUs (Intel Xeon).", "The learned potential PET-OMat, search for soft phonons and shears in small supercells, with nothing relaxed (8-atom unit cell, 13 irreducible q-points): 26 s on 4 vCPUs (Intel Xeon).", "r²SCAN single point, 22 runs: from 13 s to 32 s (both of those: 8 atoms, 528 k-points) on 4 vCPUs, summing to 7.2 min.", "r²SCAN single point (24 atoms, 182 k-points): 3 s on one H100 GPU.", "r²SCAN single point, 8 runs (8 atoms, 528 k-points): 19 to 23 s each on 4 vCPUs (AMD EPYC), summing to 2.8 min.", "r²SCAN single point, 348 runs: from 9 s (16 atoms, 80 k-points) to 61 s (32 atoms, 54 k-points) on 16 vCPUs, summing to 2.8 h.", "Together these used 45 vCPU-hours and 3 s of an H100."]}}